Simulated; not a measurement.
{"formula": "HgPuI3", "space_group": "P-1", "property": "relaxed structure and formation energy", "method": {"name": "r²SCAN+rVV10", "program": "dft", "known_error": "On compounds of Pa to Cm in our tests, with or without rVV10, it missed over 50 measured formation enthalpies by 0.07 to 0.08 eV per atom and 147 volumes by 2.2% on average."}, "notes": ["A learned potential took the relaxation's first steps, and DFT finished it. No distortion of lower symmetry was looked for, except any that an order of spins or orbitals brings, so the crystal may be unstable against one.", "The values with spin–orbit coupling rest on a further run, with no atom moved and the spins started along c. All the others leave it out. With Pa to Cm we haven't tested the coupling's effect on the formation energy against measurement, and it can differ much between functionals and between programs.", "The hull is built from a list of measured and predicted phases of these elements, in the same method. Most of those were relaxed by a learned potential and then loosely by DFT, which in a few left the potential's cell as it was.", "In our tests the cohesive energies of Th to Cm missed by up to 1 eV per atom.", "The density takes Pu's mass number as 244.", "A label such as I1 counts that element's sites, in the structure's order.", "The crystal's structure is within 0.1 Å of space group C2/m.", "Our list of phases has no other structure of this formula, so none was compared.", "A partly filled 5f shell has several states in r²SCAN, and a calculation can end in one that is up to 0.1 eV per atom above the lowest, with another gap and another ranking of the magnetic orders. An order of the 5f electrons can distort a crystal far more here than it really does: in our tests it strained a cubic one by 3.5%.", "The moments on plutonium are the spins alone, without the orbital moment, which opposes the spin and is usually as large or larger. The real moments on plutonium, and their order, may be quite different, or they may vanish. With five 5f electrons plutonium's real moment is about 1 μB at most, and with six it is zero, so a larger spin here doesn't mean a larger real moment.", "Plutonium has no stable isotope, so this crystal is radioactive.", "Its gap is called direct or indirect in the zone of the magnetic cell, which is twice as large as the crystal's primitive cell and folds its bands. r²SCAN puts the filled 5f levels of plutonium too high and the empty ones too low, so the real gap may be much wider than r²SCAN's, as it was by 1.5 to 2 eV in our tests of three dioxides.", "r²SCAN+rVV10 can choose the wrong magnetic order, or give one to a crystal that really has none."], "caution": "Some of these results are doubtful; see the notes after them.", "values": {"formation_energy_eV_per_atom": -1.022, "energy_above_hull_meV_per_atom": 109, "cohesive_energy_eV_per_atom": 2.78, "band_gap_eV": 0.66, "gap_is_direct": false, "least_direct_gap_eV": 0.7, "density_g_per_cm3": 5.85, "volume_Å3_per_atom": 46.83, "magnetic_order": "antiferromagnetic", "kind_of_order_is_decided_in_this_method": false, "net_moment_μB_per_formula_unit": 0.0, "formation_energy_with_spin_orbit_eV_per_atom": -0.975, "band_gap_with_spin_orbit_eV": 0.74, "dimensions_of_bonding": 2, "is_polar": false, "nearest_neighbours_Å": {"Pu–I": 3.08, "Hg–Hg": 3.21}, "neighbours": {"Hg": "1 Hg at 3.21 Å", "Pu": "6 I at 3.08 to 3.12 Å [PuI₆ octahedron, angles 87 to 97°]", "I1": "2 Pu at 3.10 and 3.12 Å (91° apart)", "I2": "2 Pu at 3.10 and 3.11 Å (92° apart)", "I3": "2 Pu at 3.08 Å (93° apart)"}, "lowest_mixture_of_other_formulas": [{"formula": "PuI3", "space_group": "Cmcm", "share_of_atoms": 0.8, "formation_energy_eV_per_atom": -1.414, "structure_is_from": "the Materials Project"}, {"formula": "Hg", "share_of_atoms": 0.2}], "energy_above_that_mixture_meV_per_atom": 109}, "structure": {"cell": {"a": 7.656, "b": 7.689, "c": 9.482, "alpha": 98.02, "beta": 98.14, "gamma": 119.16}, "sites": [["Hg", "2i", 0.2068, 0.2053, 0.4988], ["Pu", "2i", 0.3316, 0.6685, 0.0003], ["I", "2i", 0.0664, 0.7145, 0.2041], ["I", "2i", 0.286, 0.933, 0.7961], ["I", "2i", 0.3795, 0.3796, 0.1761]], "relaxed_in": "r²SCAN+rVV10", "before_relaxation": {"source": "a calculated one from the Alexandria database", "space_group": "R-3", "cell": {"a": 7.782, "c": 30.614}, "sites": [["Hg", "6c", 0, 0, 0.1624], ["Pu", "6c", 0, 0, 0.3334], ["I", "18f", 0.0001, 0.3561, 0.9413]]}}, "notes_on_the_results": {"notes": ["The crystal's relaxation began in space group R-3 with 10 atoms in the primitive cell, and didn't keep that symmetry.", "Through its 6 I, Pu shares edges with 3 Pu. That count leaves out Hg.", "The strongest bonds, judged by their lengths, form layers and separate Hg₂ groups, and the shortest contact between those is Hg–I at 3.67 Å.", "The formation energy is relative to solid Hg, distorted δ-Pu (not its usual form, antiferromagnetic in r²SCAN+rVV10, unlike the real metal) and solid I₂.", "The magnetic order is undecided, since the lowest states are too close to rank with confidence.", "Spin–orbit coupling changes the gap by at most a third, and on average narrows the direct gaps by under a third of the least one, so the bands are taken not to be inverted by it. Its band edges weren't searched for again with spin–orbit coupling, so its gap with that may be too wide."]}, "run_times": {"relaxation_and_ground_state": ["The learned potential PET-OMat, first guess at the structure, which DFT may not use (10 atoms): 13 s on 4 vCPUs (AMD EPYC).", "r²SCAN+rVV10 single point, 3 runs (10 atoms, spin-polarised): from 66 s (32 k-points, light settings) to 1.9 min (25 k-points) on 4 vCPUs (Intel Xeon), summing to 4.1 min.", "r²SCAN+rVV10 single point, 16 runs (spin-polarised): from 29 s (10 atoms, 50 k-points, light settings) to 32 min (40 atoms, 16 k-points, light settings) on 16 vCPUs (Intel Xeon), summing to 96 min.", "r²SCAN+rVV10 relaxation, 6 runs (spin-polarised): from 86 s (10 atoms, 81 k-points, 2 steps) to 22 min (20 atoms, 64 k-points, 2 steps) on 16 vCPUs (Intel Xeon), summing to 64 min.", "r²SCAN+rVV10 relaxation, 6 runs (20 atoms, spin-polarised): from 34 min (24 k-points, 2 steps) to 1.9 h (24 k-points, 23 steps) on 32 vCPUs, summing to 7.0 h.", "r²SCAN+rVV10 relaxation, with its SCF unconverged, 7 runs (20 atoms, spin-polarised): from 5.8 min (24 k-points) to 27 min (64 k-points) on 16 vCPUs, summing to 79 min.", "r²SCAN+rVV10 relaxation, unconverged (20 atoms, 24 k-points, spin-polarised, 30 steps): 1.9 h on 32 vCPUs (Intel Xeon).", "r²SCAN+rVV10 single point with band energies, 2 runs (20 atoms, 60 k-points, spin-polarised): 12 min (bands at 37 k-points) and 15 min (bands at 92 k-points) on 32 vCPUs (Intel Xeon).", "r²SCAN+rVV10 single point with band energies (20 atoms, 18 k-points, bands at 12 k-points, spin-polarised): 13 min on 16 vCPUs (Intel Xeon).", "r²SCAN+rVV10+SOC single point with band energies, with its SCF unconverged, 2 runs (20 atoms, 18 k-points, bands at 12 k-points): 36 to 59 min each on 16 vCPUs (AMD EPYC).", "r²SCAN+rVV10+SOC single point with band energies (20 atoms, 18 k-points, bands at 12 k-points): 45 min on 32 vCPUs (Intel Xeon).", "Together these used 417 vCPU-hours."]}}